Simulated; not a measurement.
{"material": "GaN with La on 25% of the cation sites, stress-free", "series": ["GaN with 12 X on cation sites, in a cell of 48 formula units, stress-free: the element X changes", "GaN with n La on cation sites, in a cell of 48 formula units, stress-free: the number n changes"], "method": "Plane-wave PAW DFT in our DFT code, with static nuclei, in a neutral periodic cell of 48 formula units, Ga36La12N48. Structures were searched with the learned potential PET-MAD, which also proposed the steps, and relaxed on r²SCAN+rVV10's forces at the k-point (¼, ¼, ¼). Values in r²SCAN, PBEsol and LDA are each relaxed again in that functional, on its own lattice, and HSE06's are single points on the r²SCAN+rVV10 structures. Energies, gaps and charges are taken on four k-points that include Γ, after a search for lower electronic states, which also tries spin in the main method, and in the others if the gap is narrow. A gap is between the last filled and the first empty level there, a defect's included. The smooth cutoff is centred at 570 eV, or 510 eV in HSE06. The cell's size and c/a are free, and it keeps its hexagonal shape. The cations are in one fixed quasi-random arrangement. Coordinations are Hoppe's effective ones, with their weighted bond lengths. The dopants' and vacancies' sites aren't searched again in the reversed state, so it can differ in energy. Uniform reversal is a climbing elastic band on which the columns of atoms along c are held in step. The atoms are otherwise free. A barrier is its top over the starting state. That top wasn't tested for a second unstable direction, so a lower way may lie beside it. The polarisation is half the charge that a reversal moves along c, by Berry phases. Those phases, and the images' and the reversed state's energies, are at (¼, ¼, ¼). The steepest slope is the field along c at which the band's own path would run downhill throughout. Nothing is relaxed in a field, so it only estimates the intrinsic coercive field. Real films switch by nuclei and moving walls, at lower fields. The free path holds no atoms, and its barrier depends on the cell's size. It was searched with PET-MAD, on which its way between the saddles rests. The other methods have only the saddle that is highest in the main one.", "known_errors": ["The checks against measurements give mean differences, for r²SCAN+rVV10 unless another method is named. Our marks were set beforehand. A value's is in brackets, and changes between compositions or stresses have to be within 50% of their size, with 80% going the right way.", "The polarisation, against the remanent one of AlScN, AlBN, AlYN, AlGdN, GaScN and ZnMgO films: 7% off on 15 values (mark 10%); the changes are 37% off; 6 of 6 go the right way. This met our marks.", "The steepest slope of a uniform reversal's energy against its polarisation, in stress-free cells, against alloy films' coercive fields: 4.0 times as large on 9 values (mark 50%). This missed our marks. In clamped AlScN it's 6 times. Films switch by nuclei and moving walls.", "That slope's relative changes, against those of coercive fields: the changes are 39% off; 12 of 14 go the right way. This met our marks.", "Barriers have no measured values. Other dopants weren't checked, nor the effects of vacancies.", "VASP's r²SCAN+rVV10 differs by 1% on 6 barriers (of 228 meV per formula unit on average).", "In undoped crystals, on 24 barriers (of 409 meV per formula unit on average), the differences from the RPA are 3% for r²SCAN+rVV10, 4% for r²SCAN, 8% for PBEsol, 4% for LDA and 2% for HSE06.", "The free path is searched twice, the second time harder, and the lower sound one is kept. ", "Our DFT code warns that the Berry phases' mesh is coarse, but 2×2×4 k-points changed 7 polarisations by 0.2% at most.", "Another quasi-random arrangement of the dopants changed 12 uniform barriers by 4% on average, and 19 meV per formula unit at most."], "starting_state": {"r²SCAN+rVV10": {"a_A": 3.375, "c_A": 5.41, "c_over_a": 1.603, "mean_u": 0.3815, "least_and_most_buckling_of_a_column_A": [0.14, 0.82], "volume_per_cation_site_A3": 26.68, "by_element": {"Ga": {"coordination": 3.9, "bond_A": 1.973, "bader_charge_e": 1.61}, "La": {"coordination": 4.1, "bond_A": 2.369, "bader_charge_e": 1.84}, "N": {"coordination": 3.3, "bond_A": 1.996, "bader_charge_e": -1.67}}}, "gap_eV": {"r²SCAN+rVV10": 1.54, "HSE06": 2.36}}, "uniform_reversal": {"by the layered hexagonal structure": {"motion": "Each buckled layer flattens, and buckles the other way.", "barrier_meV_per_formula_unit": {"r²SCAN+rVV10": 375.8, "r²SCAN": 366.8, "PBEsol": 346.5, "LDA": 364.5, "HSE06": 370.9}, "polarisation_uC_per_cm2": {"r²SCAN+rVV10": 114.0, "r²SCAN": 113.2, "PBEsol": 113.2, "LDA": 115.7}, "steepest_slope_as_a_field_there_and_back_MV_per_cm": {"r²SCAN+rVV10": [34.6, 33.5], "r²SCAN": [33.4, 31.8], "PBEsol": [31.6, 30.7], "LDA": [34.5, 33.6]}, "reversed_state's_energy_meV_per_formula_unit": {"r²SCAN+rVV10": 15.2, "r²SCAN": 14.8, "PBEsol": 13.8, "LDA": 14.7}, "r²SCAN+rVV10": {"anions'_mean_travel_against_the_cations_A": 1.277, "effective_charge_of_an_anion_over_that_travel_e": -2.97, "images": {"charge_switched_uC_per_cm2": [0.0, 2.5, 7.1, 19.0, 43.4, 77.4, 113.0, 147.9, 181.0, 206.6, 220.1, 225.4, 228.0], "energy_meV_per_formula_unit": [0.0, 7.5, 33.8, 101.6, 223.0, 337.6, 376.1, 342.9, 244.0, 125.0, 54.2, 22.9, 15.2], "largest_force_left_eV_per_A": 0.05}}, "top": {"r²SCAN+rVV10": {"a_A": 3.517, "c_A": 5.102, "c_over_a": 1.45, "mean_u": 0.4977, "least_and_most_buckling_of_a_column_A": [-0.02, 0.05], "volume_per_cation_site_A3": 27.33, "by_element": {"Ga": {"coordination": 3.4, "bond_A": 1.953, "bader_charge_e": 1.6}, "La": {"coordination": 4.3, "bond_A": 2.389, "bader_charge_e": 1.86}, "N": {"coordination": 2.9, "bond_A": 1.972, "bader_charge_e": -1.67}}}, "gap_eV": {"r²SCAN+rVV10": 1.08, "HSE06": 1.88}}}}, "lowest_free_path_found": {"search": "PET-MAD relaxed 10 paths, towards 1 reversed state. The one that was kept, by its r²SCAN+rVV10 top, began as the route by the layered hexagonal structure, taken by single columns. It has 20 high summits in PET-MAD, of which r²SCAN+rVV10 refined 1.", "barrier_meV_per_formula_unit": {"r²SCAN+rVV10": 55.8, "r²SCAN": 50.4, "PBEsol": 52.4, "LDA": 56.5, "HSE06": 48.8}, "r²SCAN+rVV10": {"barrier_eV_per_cell": 2.68, "barrier_over_the_lowest_uniform_one": 0.15, "columns_at_the_top": {"under a fifth of the way": 3, "on their way": 1, "over four fifths of the way": 20}}, "top": {"r²SCAN+rVV10": {"a_A": 3.389, "c_A": 5.471, "c_over_a": 1.614, "mean_u": 0.5796, "least_and_most_buckling_of_a_column_A": [-0.87, 0.78], "volume_per_cation_site_A3": 27.21, "by_element": {"Ga": {"coordination": 3.9, "bond_A": 1.965, "bader_charge_e": 1.61}, "La": {"coordination": 4.1, "bond_A": 2.383, "bader_charge_e": 1.85}, "N": {"coordination": 3.3, "bond_A": 1.987, "bader_charge_e": -1.67}}}, "gap_eV": {"r²SCAN+rVV10": 1.52, "HSE06": 2.33}}}, "changes": {"from": "GaN, stress-free", "the barrier to uniform reversal by the layered hexagonal structure, in meV per formula unit": {"r²SCAN+rVV10": -114.4, "r²SCAN": -128.6, "PBEsol": -121.6, "LDA": -122.5, "HSE06": -118.8, "methods_agree_on_the_sign": "yes"}, "the barrier on the lowest free path found, in meV per formula unit": {"r²SCAN+rVV10": -70.4, "r²SCAN": -69.6, "PBEsol": -66.1, "LDA": -70.1, "HSE06": -67.6, "methods_agree_on_the_sign": "yes"}, "the polarisation that reverses by the layered hexagonal structure, in μC/cm²": {"r²SCAN+rVV10": -20.2, "r²SCAN": -20.3, "PBEsol": -20.5, "LDA": -20.9, "methods_agree_on_the_sign": "yes"}}, "r²SCAN+rVV10_structure_at_the_top_by_the_layered_hexagonal_structure": {"cell_A": [[10.552, 0.0, 0.0], [0.0, 12.185, 0.0], [0.0, 0.0, 10.203]], "fractional_positions": {"Ga": "0.9969 0.0137 0.9126; 0.1399 0.2547 0.9700; 0.9903 0.1637 0.2354; 0.1640 0.4177 0.1895; 0.9953 0.0097 0.5198; 0.1431 0.2535 0.4720; 0.9680 0.1847 0.7078; 0.1464 0.4163 0.7442; 0.9892 0.4989 0.9418; 0.0159 0.6840 0.2586; 0.1405 0.9403 0.2185; 0.9949 0.5004 0.4966; 0.1622 0.7598 0.4930; 0.9935 0.6686 0.6912; 0.1822 0.9038 0.7165; 0.3011 0.1812 0.2250; 0.5007 0.4015 0.2377; 0.4941 0.2437 0.4594; 0.3373 0.4994 0.9654; 0.5112 0.7342 0.9913; 0.5484 0.8970 0.2242; 0.5124 0.7472 0.4547; 0.5233 0.9079 0.7189; 0.8363 0.2549 0.9659; 0.6693 0.1543 0.2581; 0.6753 0.9945 0.4639; 0.8293 0.2497 0.4727; 0.6659 0.1557 0.6843; 0.8359 0.4200 0.7049; 0.6764 0.5064 0.9471; 0.8297 0.7438 0.9666; 0.8554 0.9245 0.2620; 0.6738 0.4968 0.4857; 0.8411 0.7536 0.4741; 0.6905 0.6739 0.7048; 0.8291 0.9168 0.6842", "La": "0.1212 0.7656 0.9678; 0.3446 0.0006 0.9902; 0.5066 0.2597 0.0032; 0.3393 0.9904 0.4527; 0.3019 0.1576 0.7228; 0.5138 0.4022 0.7144; 0.3181 0.6618 0.2196; 0.3104 0.4862 0.4646; 0.3503 0.6722 0.7258; 0.7064 0.9921 0.9743; 0.8607 0.4128 0.2248; 0.6921 0.6511 0.2269", "N": "0.9915 0.0130 0.2147; 0.1370 0.2584 0.2064; 0.9955 0.1642 0.4790; 0.1263 0.4033 0.4640; 0.9607 0.0258 0.7166; 0.1179 0.2644 0.7353; 0.9841 0.1704 0.9634; 0.1538 0.4235 0.9676; 0.0461 0.5345 0.2238; 0.1511 0.7883 0.2304; 0.0110 0.6631 0.4842; 0.1390 0.9150 0.5287; 0.9937 0.5053 0.7123; 0.1462 0.7466 0.7261; 0.9604 0.6458 0.9633; 0.1569 0.9506 0.9022; 0.2932 0.0211 0.2235; 0.4936 0.2329 0.2473; 0.3137 0.1947 0.4660; 0.5211 0.4040 0.4767; 0.3580 0.9588 0.7104; 0.5065 0.2149 0.7114; 0.3021 0.1908 0.9771; 0.5092 0.4459 0.9687; 0.3365 0.4596 0.2101; 0.5093 0.7463 0.2322; 0.3322 0.6963 0.4748; 0.5354 0.9023 0.4258; 0.3077 0.4779 0.7211; 0.5443 0.7581 0.7113; 0.3455 0.6622 0.9749; 0.5226 0.8866 0.0162; 0.6914 0.9968 0.2307; 0.8281 0.2281 0.2625; 0.6566 0.1552 0.4688; 0.8349 0.4238 0.4766; 0.6717 0.9955 0.7064; 0.8106 0.2603 0.6734; 0.6916 0.1762 0.9685; 0.8348 0.4125 0.9515; 0.6559 0.4656 0.2146; 0.8645 0.7684 0.2678; 0.6695 0.6572 0.4710; 0.8401 0.9262 0.4776; 0.6950 0.5178 0.7172; 0.8418 0.7574 0.6713; 0.6741 0.6657 0.9617; 0.8898 0.8868 0.9660"}}, "run_times": ["one route's r²SCAN+rVV10 relaxations and elastic bands in our DFT code, with starts and steps from PET-MAD (96 atoms): 2,117 s on 4 vCPUs (AMD EPYC).", "a search for paths with PET-MAD, and its r²SCAN+rVV10 saddles in our DFT code (96 atoms): 2,414 s on 8 vCPUs (AMD EPYC).", "a search for paths with PET-MAD, and its r²SCAN+rVV10 saddles in our DFT code (96 atoms): 4,707 s on 16 vCPUs (AMD EPYC).", "r²SCAN+rVV10 single points in our DFT code, with a search for lower electronic states and Bader charges (96 atoms): 546 s on 8 vCPUs (AMD EPYC).", "the phases, bands and saddle relaxed again in r²SCAN, in our DFT code, with steps from PET-MAD (96 atoms): 1,980 s on 4 vCPUs (AMD EPYC).", "r²SCAN single points in our DFT code, with a search for lower electronic states (96 atoms): 104 s on 8 vCPUs (AMD EPYC).", "the phases, bands and saddle relaxed again in PBEsol, in our DFT code, with steps from PET-MAD (96 atoms): 1,040 s on 4 vCPUs (AMD EPYC).", "PBEsol single points in our DFT code, with a search for lower electronic states (96 atoms): 237 s on 8 vCPUs (AMD EPYC).", "the phases, bands and saddle relaxed again in LDA, in our DFT code, with steps from PET-MAD (96 atoms): 912 s on 4 vCPUs (AMD EPYC).", "LDA single points in our DFT code, with a search for lower electronic states (96 atoms): 76 s on 8 vCPUs (AMD EPYC).", "HSE06 single points in our DFT code, with a search for lower electronic states (96 atoms): 88 s on one H200.", "r²SCAN+rVV10 single points in our DFT code, with a search for lower electronic states and Berry phases (96 atoms): 178 s on 8 vCPUs (AMD EPYC).", "r²SCAN single points in our DFT code, with a search for lower electronic states and Berry phases (96 atoms): 208 s on 8 vCPUs (AMD EPYC).", "PBEsol single points in our DFT code, with a search for lower electronic states and Berry phases (96 atoms): 143 s on 8 vCPUs (AMD EPYC).", "LDA single points in our DFT code, with a search for lower electronic states and Berry phases (96 atoms): 122 s on 8 vCPUs (AMD EPYC)."]}